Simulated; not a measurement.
{"material": "amorphous La₆₆Ba₃₄ oxide", "nominal_atomic_percent": {"Ba": 14.59, "La": 28.33, "O": 57.08}, "how_its_cells_were_made": "The learned potential PET-MAD-S 1.6 cooled 6 melts of about 99 atoms (starting temperature 4000 to 4200 K) at 88 to 93 K/ps, with its pressure corrected to DFT's, to 45% of their starting temperature, and then to 300 K in a few ps. VASP, in r²SCAN+rVV10 without spin, then relaxed each glass's atoms and volume at 0 K. Springs kept the hot anions from pairing. So fast a quench leaves more disorder than a real glass has, and the composition may really crystallise or unmix.", "cell": "Number 6 of 6. One cell's values scatter about the glass's.", "atoms_in_the_cell": {"Ba": 15, "La": 28, "O": 57}, "structure": {"method": "A learned potential's quench, last relaxed in r²SCAN+rVV10 by our DFT code.", "cubic_cell_side_angstrom": 12.665, "positions_angstrom": {"Ba": [[5.24, 6.17, 12.22], [2.12, 11.82, 0.78], [11.37, 4.23, 8.23], [11.11, 7.31, 5.44], [2.73, 11.26, 9.15], [8.53, 9.8, 4.88], [3.22, 6.17, 9.03], [3.06, 2.57, 11.52], [10.04, 4.45, 11.96], [2.52, 8.65, 12.0], [0.66, 5.33, 11.69], [5.13, 0.35, 1.36], [9.31, 7.67, 11.51], [4.87, 3.43, 4.72], [3.2, 12.08, 4.83]], "La": [[1.64, 2.53, 2.97], [9.09, 0.82, 7.47], [9.15, 10.18, 8.86], [12.22, 7.79, 8.91], [7.0, 3.34, 1.14], [12.48, 1.2, 9.61], [1.87, 8.89, 6.05], [5.65, 6.98, 4.82], [6.03, 9.67, 10.96], [11.2, 1.91, 5.0], [11.74, 11.29, 3.46], [2.48, 6.71, 2.56], [11.5, 4.93, 2.77], [2.61, 2.23, 7.59], [7.63, 0.39, 4.04], [5.36, 9.61, 1.93], [10.78, 1.55, 1.52], [11.75, 10.8, 11.67], [8.43, 4.4, 4.91], [9.14, 0.97, 11.0], [8.02, 6.95, 7.63], [5.86, 10.61, 6.98], [12.25, 11.56, 7.07], [1.7, 5.25, 5.49], [8.18, 6.83, 2.07], [5.84, 0.62, 10.21], [11.82, 8.24, 1.73], [8.63, 10.99, 0.86]], "O": [[7.67, 1.41, 9.18], [0.69, 10.7, 5.14], [3.2, 5.01, 11.31], [3.56, 10.23, 6.74], [1.28, 0.25, 7.79], [3.84, 1.27, 9.31], [7.74, 8.45, 9.55], [10.06, 3.12, 3.22], [6.41, 2.01, 3.01], [6.71, 8.41, 6.35], [4.53, 7.91, 10.57], [11.33, 1.72, 7.36], [10.25, 9.41, 0.35], [10.48, 12.47, 12.52], [8.22, 11.37, 7.05], [4.41, 10.74, 12.35], [3.23, 7.24, 4.86], [0.33, 6.76, 3.65], [0.15, 10.33, 1.18], [5.46, 11.2, 9.19], [11.06, 6.0, 10.08], [8.71, 2.06, 5.55], [7.17, 8.91, 0.33], [0.71, 6.8, 6.96], [3.27, 4.38, 6.9], [2.82, 1.95, 4.99], [9.65, 12.43, 2.7], [8.85, 2.33, 0.29], [6.7, 5.49, 6.16], [2.87, 4.56, 3.36], [10.5, 6.38, 1.03], [10.89, 9.27, 10.13], [1.05, 7.1, 0.78], [7.71, 5.37, 0.2], [0.69, 9.71, 7.93], [1.15, 3.07, 9.21], [7.62, 11.74, 11.43], [5.63, 2.16, 12.19], [10.5, 12.23, 9.28], [10.75, 12.19, 5.43], [12.29, 3.47, 1.14], [12.51, 0.92, 3.16], [9.6, 6.07, 3.77], [9.72, 8.6, 7.23], [10.75, 2.57, 10.34], [5.86, 12.17, 5.31], [0.92, 12.13, 10.97], [4.12, 7.68, 1.28], [9.61, 5.45, 6.72], [3.69, 11.04, 2.63], [6.85, 8.31, 3.38], [6.94, 11.43, 2.4], [10.65, 9.21, 3.6], [12.65, 3.8, 4.68], [1.3, 7.34, 10.2], [2.8, 1.55, 1.31], [6.79, 5.22, 3.16]]}}, "density": {"method": "The volume that VASP's r²SCAN+rVV10 gave after the learned potential's quench.", "known_error": "It was 4% from the measured density (root mean square) in 45 oxide glasses and dense films.", "g_per_cm3": 5.61}, "thermal_conductivity": {"method": "Calculated by the harmonic theory of Allen and Feldman, in r²SCAN+rVV10 without spin, by our plane-wave PAW DFT code. That relaxed the cell's atoms again at its volume, to 0.003 eV/Å, and found its force constants by perturbation theory, at 500 eV and Γ. They were interpolated to 4×4×4 wavevectors, with the long-ranged forces of the Born charges. A mode's diffusivity sums its couplings to the others by the heat flux, and we gave that sum's delta function a Gaussian's standard deviation of 0.69 meV, which is four spacings of the lower half of the modes. The modes have Bose–Einstein statistics, and the structure is frozen at every temperature. Anharmonicity, the long free paths of sound waves, any electrons' heat and a film's interfaces are left out.", "known_error": "It usually reads low, and it failed its check on films. For about 55 bulk oxide glasses at room temperature, it gave a median 0.8 of the measured value, and 0.65 to 1.1 for eight in ten. About a quarter of those were measured as diffusivities, which we multiplied by our own heat capacities. For 19 oxide and nitride films the median was 0.8 too, but that range was 0.5 to 1.6, and it predicted the changes between one laboratory's films no better than assuming none. In–Zn and In–Ga–Zn oxides read 0.45 to 0.75, and no oxide of Hf or Zr could be checked. Other temperatures are nearly unchecked, and the cold values can be much lower still, as Si₃N₄'s was at 100 K.", "cautions": ["Some of these results are doubtful; see the notes after them."], "at_300_k_w_per_m_k": 0.596, "along_x_y_and_z_at_300_k_w_per_m_k": [0.588, 0.638, 0.562], "by_temperature_w_per_m_k": {"100 K": 0.387, "150 K": 0.483, "200 K": 0.539, "250 K": 0.574, "300 K": 0.596, "400 K": 0.621, "500 K": 0.634, "600 K": 0.641}, "notes_on_the_results": {"cautions": ["In this cell, the Bragg reflections are near or over our limit for a glass, so there may be some crystalline order."]}}, "dielectric_response": {"method": "Perturbation theory in r²SCAN+rVV10 by our DFT code, on a shifted 2×2×2 mesh, with the ions' part from the harmonic modes at Γ. One soft mode can dominate that part in a cell.", "known_error": "These weren't themselves checked against measurements. In 356 oxide cells both constants were a median 2% above those of a method in VASP, whose static constant erred by about 25% against measured oxides. That one was 1.6 to 1.8 times too high for five of nine films with much La or Zr, and only 0.4 to 0.6 of the four highest measured constants, those of Nb₂O₅, SrTa₂O₆, LaLuO₃ and a bismuth borate.", "electronic_dielectric_constant": 3.88, "static_dielectric_constant": 23.1, "mean_born_charges_e": {"Ba": 2.63, "La": 3.88, "O": -2.6}}, "run_times": ["r²SCAN+rVV10 relaxation, perturbation theory with a field and Allen–Feldman sums in our DFT code (100 atoms): 1,958 s on 16 vCPUs (AMD EPYC)."]}